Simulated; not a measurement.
{"formula": "Rb5Np2O8(O2)2", "space_group": "C2/m", "property": "relaxed structure and formation energy", "method": {"name": "r²SCAN", "program": "dft", "known_error": "On compounds of Pa to Cm in our tests, with or without rVV10, it missed over 50 measured formation enthalpies by 0.07 to 0.08 eV per atom and 147 volumes by 2.2% on average."}, "notes": ["A learned potential took the relaxation's first steps, and DFT finished it. No distortion of lower symmetry was looked for, except any that an order of spins or orbitals brings, so the crystal may be unstable against one.", "The values with spin–orbit coupling rest on a further run, with no atom moved and the spins started along c. All the others leave it out. With Pa to Cm we haven't tested the coupling's effect on the formation energy against measurement, and it can differ much between functionals and between programs.", "The hull is built from a list of measured and predicted phases of these elements, in the same method. Most of those were relaxed by a learned potential and then loosely by DFT, which in a few left the potential's cell as it was.", "In our tests the cohesive energies of Th to Cm missed by up to 1 eV per atom.", "A label such as Rb1 counts that element's sites, in the structure's order.", "The formation energy is relative to bcc Rb, α-Np and O₂ molecules.", "Our list of phases has no other structure of this formula, so none was compared.", "Neptunium has no stable isotope, so this crystal is radioactive.", "r²SCAN can give a metal moments that are too large, or that the real one lacks, and can choose the wrong order."], "caution": "Some of these results are doubtful; see the notes after them.", "structure": {"cell": {"a": 12.982, "b": 9.162, "c": 6.389, "beta": 98.41}, "sites": [["Rb", "2a", 0, 0, 0], ["Rb", "4i", 0.2427, 0, 0.4481], ["Rb", "4i", 0.3696, 0, 0.9771], ["Np", "4h", 0, 0.2518, 0.5], ["O", "4i", 0.0442, 0, 0.5777], ["O", "4i", 0.4702, 0, 0.5865], ["O", "8j", 0.0886, 0.2335, 0.2883], ["O", "8j", 0.1205, 0.2708, 0.7062]], "relaxed_in": "r²SCAN", "before_relaxation": {"source": "a calculated one from the Alexandria database", "space_group": "C2/m", "cell": {"a": 13.234, "b": 9.198, "c": 6.534, "beta": 97.61}, "sites": [["Rb", "2a", 0, 0, 0], ["Rb", "4i", 0.2411, 0, 0.4511], ["Rb", "4i", 0.3693, 0, 0.9813], ["Np", "4h", 0, 0.2514, 0.5], ["O", "4i", 0.0433, 0, 0.5786], ["O", "4i", 0.4689, 0, 0.5829], ["O", "8j", 0.0892, 0.2329, 0.2899], ["O", "8j", 0.1176, 0.2716, 0.7062]]}}, "values": {"formation_energy_eV_per_atom": -2.009, "energy_above_hull_meV_per_atom": 137, "cohesive_energy_eV_per_atom": 4.46, "band_gap_eV": 0.0, "states_at_fermi_level_per_eV_per_atom": 0.35, "unenhanced_sommerfeld_coefficient_mJ_per_K2_per_mol_of_atoms": 0.82, "density_g_per_cm3": 4.83, "volume_Å3_per_atom": 19.78, "magnetic_order": "ferromagnetic", "kind_of_order_is_decided_in_this_method": false, "net_moment_μB_per_formula_unit": 1.0, "formation_energy_with_spin_orbit_eV_per_atom": -2.046, "band_gap_with_spin_orbit_eV": 0.0, "states_at_fermi_level_with_spin_orbit_per_eV_per_atom": 0.34, "dimensions_of_bonding": 3, "is_polar": false, "nearest_neighbours_Å": {"O–O": 1.4, "Np–O": 1.9, "Rb–O": 2.82}, "neighbours": {"Rb1": "12 O (6 at 2.84 to 2.95 and 6 at 3.60 to 3.65 Å)", "Rb2": "10 O (6 at 2.82 to 3.01 and 4 at 3.49 to 3.54 Å) and 2 Rb at 3.54 and 3.64 Å [2 more O at 3.70 to 3.77 Å]", "Rb3": "6 O at 2.91 to 3.23 Å", "Np": "8 O (4 at 1.90 to 1.91 and 4 at 2.38 to 2.41 Å)", "O1": "1 O at 1.40 Å, 2 Np at 2.41 Å and 2 Rb at 2.82 and 2.84 Å", "O2": "1 O at 1.44 Å, 2 Np at 2.38 Å and 3 Rb (1 at 2.96, 1 at 2.98 and 1 at 3.23 Å)", "O3": "1 Np at 1.91 Å and 4 Rb (3 at 2.95 to 3.07 and 1 at 3.54 Å)", "O4": "1 Np at 1.90 Å and 4 Rb (2 at 2.91 to 3.01 and 2 at 3.49 to 3.60 Å)"}, "shortest_distances_of_other_pairs_Å": {"Rb–Rb": 3.35, "Rb–Np": 3.94}, "lowest_mixture_of_other_formulas": [{"formula": "Rb2NpO4", "space_group": "I4/mmm", "share_of_atoms": 0.737, "formation_energy_eV_per_atom": -2.708, "structure_is_from": "the Materials Project"}, {"formula": "RbO2", "space_group": "Immm", "share_of_atoms": 0.158, "formation_energy_eV_per_atom": -0.936, "structure_is_by_analogy": true}, {"formula": "O2", "space_group": "C2/m", "share_of_atoms": 0.105, "formation_energy_eV_per_atom": -0.028, "structure_is_from": "the Materials Project"}], "energy_above_that_mixture_meV_per_atom": 137}, "notes_on_the_results": {"notes": ["The states at the Fermi level are averaged over about 0.1 eV. Its bands overlap so little that this average may be what gives it most of them, so they and the Sommerfeld coefficient are only rough.", "Through its 8 O, Np shares edges with 2 Np. That count leaves out Rb.", "The magnetic order is undecided, since a rougher run with opposed spins, which are slight within the atomic spheres, ended near or below parallel spins and wasn't followed up.", "Any gap is under 0.05 eV, as the valence and conduction bands touch or nearly do. The crystal's O₂ or O₃ groups have unpaired electrons, which r²SCAN spreads into a band. The superoxides of K, Rb and Cs are really insulators (Kováčik et al., 2012, arXiv:1206.1423), and this crystal may well be one too."]}, "run_times": {"relaxation_and_ground_state": ["The learned potential PET-OMat, first guess at the structure, which DFT may not use (19 atoms): 9 s on 4 vCPUs (AMD EPYC).", "r²SCAN single point, 2 runs (19 atoms): 11 s (60 k-points, light settings) and 28 s (24 k-points, spin-polarised) on 4 vCPUs (AMD EPYC).", "r²SCAN single point, 17 runs: from 16 s (19 atoms, 60 k-points, spin-polarised, light settings) to 4.0 min (38 atoms, 32 k-points, spin-polarised, light settings) on 16 vCPUs, summing to 20 min.", "r²SCAN relaxation, 2 runs (19 atoms, 105 k-points, 9 steps): 1.8 min (spin-polarised) and 2.2 min on 16 vCPUs.", "r²SCAN single point with band energies, 2 runs (19 atoms, 256 k-points, spin-polarised): 66 s (bands at 210 k-points) and 95 s (bands at 37 k-points) on 16 vCPUs.", "r²SCAN single point with density of states (19 atoms, 60 k-points, 480-point k-mesh for the density of states, spin-polarised): 36 s on 16 vCPUs (AMD EPYC).", "r²SCAN+SOC single point with density of states (19 atoms, 60 k-points, 480-point k-mesh for the density of states): 4.1 min on 16 vCPUs (AMD EPYC).", "Together these used 8.5 vCPU-hours."]}}